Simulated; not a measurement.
{"material": "amorphous GaYO₃ on 3C-SiC", "family": "amorphous insulators on silicon, germanium and other cubic channels", "design": {"channel": "3C-SiC", "host": "Ga", "guest": "Y", "share": 0.5, "nitrogen": 0}, "what": "one periodic stack of amorphous GaYO₃ and 3C-SiC(001), with two interfaces", "formula": "Ga17Y17C60O71Si70", "method": "A stack is periodic, with two abrupt interfaces on 3C-SiC(001), and has no native oxide, interlayer, hydrogen or fixed charge. Both of the channel's faces end in Si. The insulator has just enough extra anions to take the electrons of the faces' cut bonds. The insulator was melted and quenched between the faces by the learned potential PET-MAD, with every mass set to 25 u, under restraints that keep the channel whole, its back bonds free of anions, the anions apart and the film unpolarised. Then r²SCAN relaxed it for up to about eight steps at one k-point, with the channel's inner planes held, and lined up the two sides by the potentials at their atoms. The insulator's edges are medians over 6 cells of the glass alone, which PET-MAD quenched and r²SCAN relaxed. They are from PBE0 with 1/ε∞ of exact exchange, in one snapshot of PET-MAD's zero-point and 300 K vibrations. The channel's edges are HSE06's at r²SCAN's lattice, with the valence edge raised as spin–orbit coupling raises r²SCAN's. The code is our DFT code, but for the channel's lattice and spin–orbit shift and the glass's ε∞, which are VASP's.", "check_against_measurements": {"summary": "This method failed its check, against internal photoemission from one group on 12 channels and photoemission from seven groups on silicon. Between channels, a change in the insulator's conduction edge over the channel's valence edge was 0.68 eV off (root mean square), where 0.5 was allowed and predicting no change gives 0.70. A change of insulator was 0.69 eV off for electrons, against 0.64, and 0.87 for holes, against 0.92. Without silica, both were about twice as far off as predicting no change. Against internal photoemission, the conduction edges of insulators other than silica lay 0.5 eV too low on silicon, on average, and 0.5 eV too high on germanium. Barriers for holes were 0.7 eV too high on average, and Al₂O₃'s and HfO₂'s on silicon 0.9 to 2.3 eV too high. Nine of the alloy channels weren't compared, SiGe among them. The channel's gap, which the barrier for electrons subtracts, is unchecked, as are the density, the permittivity and the bonds.", "properties": {}}, "caveats": ["The potential feels no long-range field, and it sets where the ions near the interface end up, and so the interface's dipole. Melting eight pairs again in r²SCAN moved their mean barriers by up to 0.7 eV, and the standard errors leave that out.", "A stack has a gap if r²SCAN gives it over 0.3 eV at its one k-point. The others are averaged in, and the mean is unsound if they are the majority.", "By our own rule, a cell is partly crystallised if its cations' strongest Bragg peak is over half a perfect crystal's. Glassy ones have 0.15 to 0.4 of it, and some lie between.", "The hybrid's gaps of these glasses can miss those of real films by about 2 eV either way. Silica's is 9.9 eV against a measured 8.9 (Afanas'ev and Stesmans, 2000)."], "this_stack": {"electron_barrier_ev": 1.273, "hole_barrier_ev": 1.93, "r2scan_gap_at_one_k_point_ev": 2.585}, "mean_of_all_stacks": {"electron_barrier_ev": 1.646, "hole_barrier_ev": 1.557, "percent_with_a_gap": 100.0}, "partly_crystallised": false, "strongest_bragg_peak_of_the_cations": 0.289, "mean_atom_of_the_channel_faces": {"bonds_to_insulator_anions": 2.05, "bonds_to_insulator_cations": 0.0, "bonds_along_the_face": 0.0, "share_with_under_four_bonds": 0.0}, "largest_force_left_ev_angstrom": 0.081, "quench_ps": 14.1, "structure_from_learned_potential": {"lattice_angstrom": [[8.708, 4.354, 0.0], [-4.354, 8.708, 0.0], [0.0, 0.0, 30.487]], "sites_fractional": [["Si", 0.9756, 0.9929, 0.4246], ["Si", 0.2675, 0.0938, 0.4346], ["Si", 0.2022, 0.3986, 0.4253], ["Si", 0.4985, 0.5106, 0.4388], ["Si", 0.3976, 0.8017, 0.4282], ["Si", 0.6902, 0.8992, 0.4281], ["Si", 0.625, 0.208, 0.4313], ["Si", 0.9172, 0.3051, 0.4223], ["Si", 0.8124, 0.6011, 0.4264], ["Si", 0.1033, 0.6995, 0.4276], ["C", 0.2457, 0.243, 0.394], ["C", 0.3423, 0.9546, 0.3959], ["C", 0.4512, 0.6496, 0.3953], ["C", 0.5531, 0.3539, 0.3978], ["C", 0.6488, 0.0534, 0.3937], ["C", 0.7507, 0.7508, 0.3934], ["C", 0.8586, 0.4533, 0.3903], ["C", 0.9494, 0.1484, 0.3898], ["C", 0.0447, 0.8463, 0.3924], ["C", 0.1518, 0.5505, 0.392], ["Si", 0.1011, 0.1978, 0.3557], ["Si", 0.1979, 0.9004, 0.3574], ["Si", 0.3043, 0.6, 0.3576], ["Si", 0.4031, 0.2986, 0.3597], ["Si", 0.496, 0.0036, 0.3586], ["Si", 0.599, 0.6985, 0.358], ["Si", 0.699, 0.4016, 0.3581], ["Si", 0.7962, 0.1002, 0.3559], ["Si", 0.8973, 0.7985, 0.3562], ["Si", 0.0046, 0.5022, 0.3553], ["C", 0.15, 0.05, 0.3213], ["C", 0.45, 0.15, 0.3213], ["C", 0.35, 0.45, 0.3213], ["C", 0.65, 0.55, 0.3213], ["C", 0.55, 0.85, 0.3213], ["C", 0.85, 0.95, 0.3213], ["C", 0.75, 0.25, 0.3213], ["C", 0.05, 0.35, 0.3213], ["C", 0.95, 0.65, 0.3213], ["C", 0.25, 0.75, 0.3213], ["Si", 0.0, 0.0, 0.2856], ["Si", 0.3, 0.1, 0.2856], ["Si", 0.2, 0.4, 0.2856], ["Si", 0.5, 0.5, 0.2856], ["Si", 0.4, 0.8, 0.2856], ["Si", 0.7, 0.9, 0.2856], ["Si", 0.6, 0.2, 0.2856], ["Si", 0.9, 0.3, 0.2856], ["Si", 0.8, 0.6, 0.2856], ["Si", 0.1, 0.7, 0.2856], ["C", 0.25, 0.25, 0.2499], ["C", 0.35, 0.95, 0.2499], ["C", 0.45, 0.65, 0.2499], ["C", 0.55, 0.35, 0.2499], ["C", 0.65, 0.05, 0.2499], ["C", 0.75, 0.75, 0.2499], ["C", 0.85, 0.45, 0.2499], ["C", 0.95, 0.15, 0.2499], ["C", 0.05, 0.85, 0.2499], ["C", 0.15, 0.55, 0.2499], ["Si", 0.1, 0.2, 0.2142], ["Si", 0.2, 0.9, 0.2142], ["Si", 0.3, 0.6, 0.2142], ["Si", 0.4, 0.3, 0.2142], ["Si", 0.5, 1.0, 0.2142], ["Si", 0.6, 0.7, 0.2142], ["Si", 0.7, 0.4, 0.2142], ["Si", 0.8, 0.1, 0.2142], ["Si", 0.9, 0.8, 0.2142], ["Si", 1.0, 0.5, 0.2142], ["C", 0.15, 0.05, 0.1785], ["C", 0.45, 0.15, 0.1785], ["C", 0.35, 0.45, 0.1785], ["C", 0.65, 0.55, 0.1785], ["C", 0.55, 0.85, 0.1785], ["C", 0.85, 0.95, 0.1785], ["C", 0.75, 0.25, 0.1785], ["C", 0.05, 0.35, 0.1785], ["C", 0.95, 0.65, 0.1785], ["C", 0.25, 0.75, 0.1785], ["Si", 0.0, 0.0, 0.1428], ["Si", 0.3, 0.1, 0.1428], ["Si", 0.2, 0.4, 0.1428], ["Si", 0.5, 0.5, 0.1428], ["Si", 0.4, 0.8, 0.1428], ["Si", 0.7, 0.9, 0.1428], ["Si", 0.6, 0.2, 0.1428], ["Si", 0.9, 0.3, 0.1428], ["Si", 0.8, 0.6, 0.1428], ["Si", 0.1, 0.7, 0.1428], ["C", 0.25, 0.25, 0.1071], ["C", 0.35, 0.95, 0.1071], ["C", 0.45, 0.65, 0.1071], ["C", 0.55, 0.35, 0.1071], ["C", 0.65, 0.05, 0.1071], ["C", 0.75, 0.75, 0.1071], ["C", 0.85, 0.45, 0.1071], ["C", 0.95, 0.15, 0.1071], ["C", 0.05, 0.85, 0.1071], ["C", 0.15, 0.55, 0.1071], ["Si", 0.1002, 0.1974, 0.0733], ["Si", 0.2001, 0.8988, 0.0687], ["Si", 0.3013, 0.6013, 0.072], ["Si", 0.3996, 0.2978, 0.0735], ["Si", 0.4956, 0.9981, 0.0701], ["Si", 0.6024, 0.7023, 0.0697], ["Si", 0.7006, 0.4029, 0.0735], ["Si", 0.7988, 0.0975, 0.0721], ["Si", 0.8998, 0.801, 0.0685], ["Si", 0.9995, 0.5037, 0.0729], ["C", 0.1462, 0.0529, 0.0343], ["C", 0.4432, 0.1513, 0.0362], ["C", 0.3534, 0.4481, 0.0396], ["C", 0.6598, 0.5498, 0.035], ["C", 0.5449, 0.8503, 0.0313], ["C", 0.8465, 0.9525, 0.0311], ["C", 0.7451, 0.2515, 0.0403], ["C", 0.0495, 0.3504, 0.0412], ["C", 0.9538, 0.6484, 0.0326], ["C", 0.2533, 0.7449, 0.0314], ["Si", 0.9925, 0.0299, 0.9969], ["Si", 0.2895, 0.1215, 0.9986], ["Si", 0.2003, 0.3973, 0.0078], ["Si", 0.5067, 0.4852, 0.0052], ["Si", 0.4087, 0.7657, 0.9931], ["Si", 0.6838, 0.9264, 0.9953], ["Si", 0.5952, 0.2096, 0.0048], ["Si", 0.8975, 0.3008, 0.0096], ["Si", 0.814, 0.5795, 0.9959], ["Si", 0.1109, 0.6737, 0.9959], ["O", 0.4824, 0.1398, 0.7179], ["Y", 0.9367, 0.0997, 0.619], ["O", 0.5991, 0.2391, 0.5829], ["O", 0.8537, 0.4227, 0.9766], ["Ga", 0.7915, 0.8315, 0.6652], ["O", 0.5483, 0.4271, 0.6578], ["Ga", 0.8343, 0.8614, 0.5533], ["Y", 0.8764, 0.4716, 0.8949], ["O", 0.5902, 0.8596, 0.6091], ["O", 0.8952, 0.8556, 0.6146], ["O", 0.7697, 0.6391, 0.6619], ["Y", 0.1541, 0.0524, 0.5293], ["O", 0.2344, 0.9709, 0.7019], ["O", 0.9389, 0.1779, 0.9782], ["O", 0.3381, 0.4393, 0.452], ["O", 0.9604, 0.6423, 0.4543], ["Y", 0.1693, 0.3855, 0.797], ["Ga", 0.243, 0.9228, 0.8212], ["Ga", 0.3656, 0.6332, 0.534], ["Y", 0.0408, 0.0602, 0.7414], ["O", 0.5786, 0.4681, 0.7838], ["O", 0.9795, 0.38, 0.8371], ["O", 0.377, 0.8097, 0.9423], ["O", 0.8336, 0.543, 0.7589], ["Y", 0.8991, 0.8248, 0.9099], ["O", 0.0154, 0.8781, 0.5339], ["Ga", 0.528, 0.4727, 0.8424], ["Ga", 0.8664, 0.42, 0.7136], ["O", 0.0987, 0.746, 0.9493], ["O", 0.3118, 0.7492, 0.6389], ["Ga", 0.6653, 0.3069, 0.6345], ["O", 0.5435, 0.8542, 0.4528], ["O", 0.7692, 0.0389, 0.5652], ["Y", 0.7288, 0.2258, 0.5249], ["Ga", 0.6061, 0.0523, 0.6037], ["O", 0.6376, 0.8445, 0.7016], ["O", 0.7874, 0.2577, 0.4519], ["O", 0.0011, 0.2233, 0.5508], ["O", 0.7086, 0.1203, 0.6514], ["O", 0.4652, 0.6147, 0.976], ["Y", 0.1171, 0.756, 0.5852], ["O", 0.1061, 0.0402, 0.4542], ["O", 0.9092, 0.6616, 0.862], ["O", 0.1558, 0.5946, 0.7765], ["Y", 0.2517, 0.7236, 0.7247], ["O", 0.9759, 0.5813, 0.5855], ["O", 0.1406, 0.8857, 0.8708], ["O", 0.1945, 0.5684, 0.5409], ["O", 0.3075, 0.0375, 0.955], ["O", 0.0252, 0.9743, 0.9488], ["Ga", 0.747, 0.998, 0.818], ["O", 0.0539, 0.3545, 0.4538], ["O", 0.9018, 0.9766, 0.6937], ["O", 0.6892, 0.8439, 0.9504], ["O", 0.035, 0.5175, 0.6825], ["Y", 0.7832, 0.33, 0.7989], ["O", 0.4441, 0.6172, 0.7165], ["O", 0.8354, 0.953, 0.4532], ["Ga", 0.6514, 0.5883, 0.5275], ["O", 0.7599, 0.837, 0.7862], ["Y", 0.5401, 0.8382, 0.891], ["O", 0.2752, 0.3624, 0.7311], ["O", 0.6908, 0.4011, 0.8647], ["O", 0.1048, 0.8738, 0.7781], ["O", 0.6806, 0.5415, 0.4524], ["O", 0.2691, 0.1075, 0.7907], ["Y", 0.5888, 0.7008, 0.7676], ["Y", 0.4952, 0.3759, 0.7243], ["O", 0.5126, 0.6033, 0.5734], ["O", 0.4873, 0.586, 0.4903], ["O", 0.6066, 0.1333, 0.8043], ["O", 0.5222, 0.6626, 0.8466], ["Ga", 0.9034, 0.5372, 0.6358], ["O", 0.2482, 0.7511, 0.4537], ["O", 0.5518, 0.3481, 0.9772], ["O", 0.3826, 0.338, 0.8389], ["O", 0.7381, 0.9433, 0.8736], ["O", 0.3881, 0.852, 0.7713], ["O", 0.5689, 0.1768, 0.4789], ["O", 0.0084, 0.3041, 0.7413], ["Ga", 0.2049, 0.9025, 0.9273], ["O", 0.1508, 0.5208, 0.977], ["O", 0.7771, 0.4441, 0.5331], ["O", 0.3154, 0.8243, 0.5473], ["Ga", 0.4028, 0.865, 0.5984], ["O", 0.6415, 0.0798, 0.9758], ["Y", 0.6952, 0.0649, 0.7232], ["Ga", 0.4329, 0.155, 0.829], ["Ga", 0.3676, 0.0222, 0.7427], ["O", 0.1201, 0.2012, 0.6613], ["O", 0.403, 0.9869, 0.8562], ["Ga", 0.2476, 0.0631, 0.6478], ["O", 0.138, 0.9946, 0.6037], ["O", 0.244, 0.27, 0.9781], ["O", 0.4055, 0.0518, 0.6155], ["O", 0.8245, 0.6388, 0.9468], ["O", 0.7386, 0.7485, 0.5205], ["O", 0.7229, 0.2979, 0.7267], ["O", 0.8475, 0.3579, 0.6476], ["Ga", 0.1319, 0.3568, 0.6945], ["Y", 0.9561, 0.6968, 0.7948], ["O", 0.3148, 0.1209, 0.4837], ["Y", 0.5341, 0.6499, 0.6474], ["Y", 0.0084, 0.4459, 0.5299], ["O", 0.8629, 0.1056, 0.7848]]}, "structure_after_r2scan": {"lattice_angstrom": [[8.708, 4.354, 0.0], [-4.354, 8.708, 0.0], [0.0, 0.0, 30.487]], "sites_fractional": [["Si", 0.9774, 0.9933, 0.4243], ["Si", 0.2685, 0.0917, 0.434], ["Si", 0.2017, 0.3988, 0.4253], ["Si", 0.499, 0.5112, 0.4387], ["Si", 0.398, 0.8017, 0.4277], ["Si", 0.6918, 0.899, 0.4274], ["Si", 0.6252, 0.2082, 0.4308], ["Si", 0.9166, 0.305, 0.4227], ["Si", 0.8127, 0.6016, 0.4258], ["Si", 0.103, 0.7001, 0.4267], ["C", 0.2457, 0.2428, 0.3942], ["C", 0.3429, 0.9543, 0.3953], ["C", 0.4513, 0.6496, 0.3952], ["C", 0.5531, 0.3537, 0.3976], ["C", 0.6492, 0.0535, 0.3934], ["C", 0.7512, 0.7509, 0.3927], ["C", 0.8586, 0.4526, 0.3903], ["C", 0.9498, 0.1489, 0.3899], ["C", 0.0454, 0.8472, 0.3919], ["C", 0.1516, 0.5503, 0.3918], ["Si", 0.1012, 0.1977, 0.356], ["Si", 0.1983, 0.9006, 0.3573], ["Si", 0.3041, 0.5998, 0.3577], ["Si", 0.4031, 0.2985, 0.3599], ["Si", 0.4966, 0.0034, 0.3585], ["Si", 0.5991, 0.6985, 0.3581], ["Si", 0.6994, 0.4013, 0.3582], ["Si", 0.7969, 0.1006, 0.356], ["Si", 0.8979, 0.7988, 0.3561], ["Si", 0.0042, 0.5019, 0.3554], ["C", 0.15, 0.05, 0.3213], ["C", 0.45, 0.15, 0.3213], ["C", 0.35, 0.45, 0.3213], ["C", 0.65, 0.55, 0.3213], ["C", 0.55, 0.85, 0.3213], ["C", 0.85, 0.95, 0.3213], ["C", 0.75, 0.25, 0.3213], ["C", 0.05, 0.35, 0.3213], ["C", 0.95, 0.65, 0.3213], ["C", 0.25, 0.75, 0.3213], ["Si", 0.0, 0.0, 0.2856], ["Si", 0.3, 0.1, 0.2856], ["Si", 0.2, 0.4, 0.2856], ["Si", 0.5, 0.5, 0.2856], ["Si", 0.4, 0.8, 0.2856], ["Si", 0.7, 0.9, 0.2856], ["Si", 0.6, 0.2, 0.2856], ["Si", 0.9, 0.3, 0.2856], ["Si", 0.8, 0.6, 0.2856], ["Si", 0.1, 0.7, 0.2856], ["C", 0.25, 0.25, 0.2499], ["C", 0.35, 0.95, 0.2499], ["C", 0.45, 0.65, 0.2499], ["C", 0.55, 0.35, 0.2499], ["C", 0.65, 0.05, 0.2499], ["C", 0.75, 0.75, 0.2499], ["C", 0.85, 0.45, 0.2499], ["C", 0.95, 0.15, 0.2499], ["C", 0.05, 0.85, 0.2499], ["C", 0.15, 0.55, 0.2499], ["Si", 0.1, 0.2, 0.2142], ["Si", 0.2, 0.9, 0.2142], ["Si", 0.3, 0.6, 0.2142], ["Si", 0.4, 0.3, 0.2142], ["Si", 0.5, 1.0, 0.2142], ["Si", 0.6, 0.7, 0.2142], ["Si", 0.7, 0.4, 0.2142], ["Si", 0.8, 0.1, 0.2142], ["Si", 0.9, 0.8, 0.2142], ["Si", 1.0, 0.5, 0.2142], ["C", 0.15, 0.05, 0.1785], ["C", 0.45, 0.15, 0.1785], ["C", 0.35, 0.45, 0.1785], ["C", 0.65, 0.55, 0.1785], ["C", 0.55, 0.85, 0.1785], ["C", 0.85, 0.95, 0.1785], ["C", 0.75, 0.25, 0.1785], ["C", 0.05, 0.35, 0.1785], ["C", 0.95, 0.65, 0.1785], ["C", 0.25, 0.75, 0.1785], ["Si", 0.0, 0.0, 0.1428], ["Si", 0.3, 0.1, 0.1428], ["Si", 0.2, 0.4, 0.1428], ["Si", 0.5, 0.5, 0.1428], ["Si", 0.4, 0.8, 0.1428], ["Si", 0.7, 0.9, 0.1428], ["Si", 0.6, 0.2, 0.1428], ["Si", 0.9, 0.3, 0.1428], ["Si", 0.8, 0.6, 0.1428], ["Si", 0.1, 0.7, 0.1428], ["C", 0.25, 0.25, 0.1071], ["C", 0.35, 0.95, 0.1071], ["C", 0.45, 0.65, 0.1071], ["C", 0.55, 0.35, 0.1071], ["C", 0.65, 0.05, 0.1071], ["C", 0.75, 0.75, 0.1071], ["C", 0.85, 0.45, 0.1071], ["C", 0.95, 0.15, 0.1071], ["C", 0.05, 0.85, 0.1071], ["C", 0.15, 0.55, 0.1071], ["Si", 0.1005, 0.1975, 0.073], ["Si", 0.2005, 0.8986, 0.0687], ["Si", 0.3015, 0.6008, 0.0716], ["Si", 0.3993, 0.2981, 0.0732], ["Si", 0.4958, 0.9984, 0.0701], ["Si", 0.6021, 0.7019, 0.0697], ["Si", 0.7009, 0.4024, 0.0735], ["Si", 0.7993, 0.0978, 0.0717], ["Si", 0.9003, 0.8006, 0.0685], ["Si", 1.0, 0.5025, 0.0728], ["C", 0.1476, 0.053, 0.034], ["C", 0.4441, 0.152, 0.0362], ["C", 0.3526, 0.4476, 0.039], ["C", 0.6592, 0.5488, 0.0352], ["C", 0.5449, 0.8502, 0.0314], ["C", 0.8483, 0.9517, 0.0305], ["C", 0.7455, 0.2518, 0.0401], ["C", 0.0499, 0.35, 0.0407], ["C", 0.9539, 0.6475, 0.033], ["C", 0.2539, 0.7447, 0.0312], ["Si", 0.9958, 0.0307, 0.9963], ["Si", 0.292, 0.1211, 0.9986], ["Si", 0.2001, 0.3963, 0.0068], ["Si", 0.5066, 0.4849, 0.0049], ["Si", 0.4095, 0.7657, 0.9928], ["Si", 0.6832, 0.9272, 0.9962], ["Si", 0.5957, 0.21, 0.0047], ["Si", 0.8977, 0.3005, 0.0091], ["Si", 0.8129, 0.5788, 0.997], ["Si", 0.1107, 0.6733, 0.9963], ["O", 0.5137, 0.1494, 0.7203], ["Y", 0.9475, 0.1083, 0.6169], ["O", 0.5931, 0.2237, 0.5839], ["O", 0.8554, 0.4239, 0.9765], ["Ga", 0.8234, 0.8245, 0.6705], ["O", 0.5693, 0.4253, 0.6585], ["Ga", 0.8411, 0.8553, 0.5557], ["Y", 0.9019, 0.481, 0.8982], ["O", 0.5954, 0.8507, 0.6092], ["O", 0.9044, 0.8521, 0.6169], ["O", 0.7921, 0.626, 0.6674], ["Y", 0.1661, 0.0416, 0.5299], ["O", 0.2596, 0.9783, 0.7045], ["O", 0.9376, 0.1771, 0.9778], ["O", 0.3382, 0.4399, 0.4515], ["O", 0.9601, 0.6446, 0.4529], ["Y", 0.1945, 0.4023, 0.7999], ["Ga", 0.2713, 0.939, 0.8223], ["Ga", 0.3722, 0.6217, 0.5379], ["Y", 0.0648, 0.0732, 0.7432], ["O", 0.6123, 0.4732, 0.7854], ["O", 0.0068, 0.3928, 0.8403], ["O", 0.3794, 0.8064, 0.9412], ["O", 0.8577, 0.5779, 0.7653], ["Y", 0.8944, 0.8295, 0.9149], ["O", 0.0225, 0.8712, 0.5362], ["Ga", 0.5575, 0.484, 0.8438], ["Ga", 0.8938, 0.4583, 0.7214], ["O", 0.0969, 0.7487, 0.9499], ["O", 0.3231, 0.7423, 0.6443], ["Ga", 0.6736, 0.2988, 0.6326], ["O", 0.5451, 0.8533, 0.4517], ["O", 0.7777, 0.0347, 0.5659], ["Y", 0.7204, 0.22, 0.5254], ["Ga", 0.6161, 0.0413, 0.6065], ["O", 0.6653, 0.8472, 0.7028], ["O", 0.7861, 0.2565, 0.4518], ["O", 0.0226, 0.2134, 0.5514], ["O", 0.7221, 0.1159, 0.6527], ["O", 0.4669, 0.6148, 0.9757], ["Y", 0.1209, 0.7505, 0.588], ["O", 0.1077, 0.0395, 0.4541], ["O", 0.9253, 0.674, 0.866], ["O", 0.1756, 0.6099, 0.7768], ["Y", 0.2859, 0.7363, 0.7271], ["O", 0.9716, 0.5848, 0.585], ["O", 0.1668, 0.8844, 0.8693], ["O", 0.2005, 0.5589, 0.5451], ["O", 0.315, 0.0345, 0.9556], ["O", 0.033, 0.9807, 0.9473], ["Ga", 0.7662, 0.0136, 0.8206], ["O", 0.0538, 0.3549, 0.4539], ["O", 0.9279, 0.9731, 0.6974], ["O", 0.6872, 0.8458, 0.9508], ["O", 0.0351, 0.5, 0.6803], ["Y", 0.8137, 0.3385, 0.802], ["O", 0.4775, 0.6241, 0.7191], ["O", 0.8368, 0.9522, 0.4525], ["Ga", 0.6574, 0.5833, 0.5279], ["O", 0.7853, 0.858, 0.7869], ["Y", 0.5466, 0.8482, 0.892], ["O", 0.3004, 0.3786, 0.7311], ["O", 0.7188, 0.4107, 0.8663], ["O", 0.1335, 0.8922, 0.7794], ["O", 0.6793, 0.544, 0.4513], ["O", 0.2962, 0.1247, 0.7913], ["Y", 0.6269, 0.7059, 0.7698], ["Y", 0.5232, 0.3835, 0.7264], ["O", 0.5229, 0.5927, 0.5754], ["O", 0.4896, 0.5792, 0.492], ["O", 0.6323, 0.1527, 0.806], ["O", 0.5461, 0.6734, 0.8462], ["Ga", 0.9039, 0.5156, 0.6334], ["O", 0.2478, 0.7517, 0.4527], ["O", 0.5518, 0.348, 0.9769], ["O", 0.4086, 0.3553, 0.8392], ["O", 0.7473, 0.9518, 0.8749], ["O", 0.4181, 0.8664, 0.7731], ["O", 0.5671, 0.177, 0.4782], ["O", 0.0353, 0.3233, 0.7483], ["Ga", 0.209, 0.901, 0.928], ["O", 0.1501, 0.5208, 0.9759], ["O", 0.7805, 0.436, 0.5313], ["O", 0.3204, 0.814, 0.5512], ["Ga", 0.4066, 0.8582, 0.6025], ["O", 0.6416, 0.0797, 0.9758], ["Y", 0.7236, 0.0681, 0.7245], ["Ga", 0.4578, 0.1731, 0.8302], ["Ga", 0.3936, 0.035, 0.7442], ["O", 0.13, 0.1994, 0.6666], ["O", 0.4254, 0.0064, 0.8572], ["Ga", 0.2559, 0.0632, 0.6497], ["O", 0.1478, 0.9931, 0.6058], ["O", 0.2432, 0.268, 0.9772], ["O", 0.4155, 0.0434, 0.6192], ["O", 0.8231, 0.6419, 0.9484], ["O", 0.7446, 0.7439, 0.5224], ["O", 0.763, 0.3203, 0.7252], ["O", 0.8585, 0.3355, 0.6254], ["Ga", 0.15, 0.3573, 0.6985], ["Y", 0.9891, 0.7242, 0.8016], ["O", 0.3202, 0.1111, 0.483], ["Y", 0.5548, 0.6484, 0.6491], ["Y", 0.0136, 0.4349, 0.5333], ["O", 0.8867, 0.1181, 0.7869]]}, "definitions": "The barrier for holes is the channel's valence edge less the insulator's, and that for electrons is the insulator's conduction edge less the channel's. By our own rule, the glass's valence edge passes over one filled level for every 20 anions, which in oxides usually puts it 0.2 to 0.7 eV under the highest, and with nitrogen can put it further. Its conduction edge passes over up to as many empty levels that are spread over fewer than ten atoms.", "run_times": ["r²SCAN and HSE06 on the channel's crystal in our DFT code (8 atoms): 9 s on 16 vCPUs (AMD EPYC).", "melt, quench and vibrations of the glass with PET-MAD, 6 runs (110 atoms): 2,255 to 2,352 s each on 4 vCPUs (AMD EPYC).", "r²SCAN relaxation of the glass in our DFT code, 6 runs (110 atoms): 158 to 882 s each on 16 vCPUs (AMD EPYC, Intel Xeon).", "levels of the glass in our DFT code, once with HSE06 and twice with dielectric-dependent PBE0, 6 runs (110 atoms): 280 to 1,529 s each on 16 vCPUs (AMD EPYC, Intel Xeon).", "melt and quench of the insulator on the channel with PET-MAD, 10 runs (235 atoms): 532 to 2,068 s each on 16 vCPUs (AMD EPYC, Intel Xeon).", "r²SCAN relaxation of the stack in our DFT code, 10 runs (235 atoms): 98 to 202 s each on 16 vCPUs (AMD EPYC, Intel Xeon)."]}